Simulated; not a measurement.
{"formula": "Mn3V(PO4)6", "space_group": "R3", "property": "relaxed structure and formation energy", "method": {"name": "r²SCAN+U (U = 1.7 eV on Mn and 1 eV on V)", "program": "dft", "known_error": "On oxides and halides with a U in our tests, it missed measured formation enthalpies by 0.03 eV per atom and volumes by 1% on average. Its competing phases and elements may have used one too. Put on one zero, their energies agreed within 0.13 meV per atom in nine of ten, but about one magnetic run in fifty ended in another state."}, "notes": ["A learned potential took the relaxation's first steps, and DFT finished it. No distortion of lower symmetry was looked for, except any that an order of spins or orbitals brings, so the crystal may be unstable against one.", "The hull is built from a list of measured and predicted phases of these elements, in the same method. Most of those were relaxed by a learned potential and then loosely by DFT, which in a few left the potential's cell as it was.", "The energies of the metals with a U, and of O₂, F₂ and Cl₂, each have a shift that is fitted to measured formation enthalpies.", "The states at the Fermi level are averaged over about 0.1 eV.", "A label such as Mn1 counts that element's sites, in the structure's order.", "The formation energy is relative to Mn's fitted energy, V's fitted energy, black P (measured enthalpies usually start from red P or else from white P, which lies higher) and O₂'s fitted energy.", "r²SCAN+U can choose the wrong magnetic order, or give one to a crystal that really has none."], "caution": "Some of these results are doubtful; see the notes after them.", "structure": {"cell": {"a": 8.129, "c": 21.411}, "sites": [["Mn", "3a", 0, 0, 0], ["Mn", "3a", 0, 0, 0.2139], ["Mn", "3a", 0, 0, 0.5069], ["V", "3a", 0, 0, 0.7212], ["P", "9b", 0.0015, 0.2858, 0.6087], ["P", "9b", 0.0026, 0.7211, 0.1108], ["O", "9b", 0.0065, 0.8135, 0.0487], ["O", "9b", 0.0284, 0.1959, 0.9474], ["O", "9b", 0.0822, 0.2172, 0.5562], ["O", "9b", 0.0884, 0.2207, 0.2639], ["O", "9b", 0.1478, 0.4798, 0.3366], ["O", "9b", 0.1599, 0.6857, 0.437], ["O", "9b", 0.1985, 0.7473, 0.8304], ["O", "9b", 0.2016, 0.7549, 0.1229]], "relaxed_in": "r²SCAN+U (U = 1.7 eV on Mn and 1 eV on V)", "before_relaxation": {"source": "a calculated one from the Alexandria database", "space_group": "R3", "cell": {"a": 8.274, "c": 21.776}, "sites": [["Mn", "3a", 0, 0, 0], ["Mn", "3a", 0, 0, 0.2127], ["Mn", "3a", 0, 0, 0.5064], ["V", "3a", 0, 0, 0.7193], ["P", "9b", 0.001, 0.2859, 0.608], ["P", "9b", 0.002, 0.7209, 0.1099], ["O", "9b", 0.0092, 0.8135, 0.0481], ["O", "9b", 0.027, 0.1966, 0.9469], ["O", "9b", 0.081, 0.219, 0.5556], ["O", "9b", 0.0869, 0.221, 0.2637], ["O", "9b", 0.1488, 0.4788, 0.3352], ["O", "9b", 0.1574, 0.6813, 0.4356], ["O", "9b", 0.197, 0.7473, 0.8292], ["O", "9b", 0.1982, 0.7519, 0.1215]]}}, "values": {"formation_energy_eV_per_atom": -2.174, "energy_above_hull_meV_per_atom": 56, "band_gap_eV": 0.0, "states_at_fermi_level_per_eV_per_atom": 0.39, "unenhanced_sommerfeld_coefficient_mJ_per_K2_per_mol_of_atoms": 0.91, "density_g_per_cm3": 3.19, "volume_Å3_per_atom": 12.01, "magnetic_order": "ferrimagnetic", "kind_of_order_is_decided_in_this_method": false, "net_moment_μB_per_formula_unit": 2.0, "dimensions_of_bonding": 3, "is_polar": true, "nearest_neighbours_Å": {"P–O": 1.52, "V–O": 1.83, "Mn–O": 1.86}, "neighbours": {"Mn1, Mn2 and Mn3": "6 O at 1.86 to 1.90 Å [MnO₆ octahedron, angles 85 to 96°]", "V": "6 O (3 at 1.83 and 3 at 1.87 Å) [VO₆ octahedron, angles 87 to 94°]", "P1 and P2": "4 O at 1.52 to 1.55 Å", "O1, O2, O3, O4, O7 and O8": "1 P at 1.52 to 1.54 Å and 1 Mn at 1.86 to 1.90 Å (P–O–Mn 137 to 153°)", "O5 and O6": "1 P at 1.54 to 1.55 Å and 1 V at 1.83 to 1.87 Å (P–O–V 143 to 157°)"}, "lowest_mixture_of_other_formulas": [{"formula": "MnP2O7", "space_group": "P-1", "share_of_atoms": 0.588, "formation_energy_eV_per_atom": -2.249, "structure_is_from": "the Materials Project"}, {"formula": "VO(PO4)", "space_group": "P4/n", "share_of_atoms": 0.206, "formation_energy_eV_per_atom": -2.397, "structure_is_from": "the Materials Project"}, {"formula": "MnPO4", "space_group": "P2_1/c", "share_of_atoms": 0.176, "formation_energy_eV_per_atom": -2.34, "structure_is_by_analogy": true}, {"formula": "O2", "share_of_atoms": 0.029}], "energy_above_that_mixture_meV_per_atom": 56}, "notes_on_the_results": {"notes": ["Through its 6 O, each Mn shares corners with 6 P. Through its 6 O, V shares corners with 6 P. Through its 4 O, each P shares corners with 3 Mn and 1 V.", "No other structure of this formula was found to lie lower.", "The magnetic order is undecided, since the lowest states are too close to rank with confidence.", "The starting structure's symmetry leaves electrons in a partly filled degenerate level, so strains that split it were tried too, and led to this state.", "Occupations of the d shells' natural orbitals, out of 1 for each spin, with U = 1.7 eV on Mn and 1 eV on V: Mn1, majority 0.99 × 3, 0.44 × 2 and minority 0.30 × 2, 0.14 × 2, 0.13; Mn2, majority 0.99 × 3, 0.44 × 2 and minority 0.31 × 2, 0.14, 0.12 × 2; Mn3, majority 0.99 × 3, 0.47 × 2 and minority 0.30 × 2, 0.13, 0.12 × 2; V, majority 0.35 × 2, 0.29 × 3 and minority 0.34 × 2, 0.27 × 3.", "The electrons with a U may settle in several states, and this is the lowest that a search found in this cell.", "Its Fermi level lies less than 0.1 eV below a gap of about 1.8 eV, with 1 hole between them for every 34 atoms. A functional without exact exchange, or a high symmetry, can spread out a carrier that the real crystal traps.", "The crystal comes out as a metal with its U, which suits insulators: a U favours moments, and an order of charges or orbitals that would open a gap can be missed."]}, "run_times": {"relaxation_and_ground_state": ["The learned potential PET-OMat, first guess at the structure, which DFT may not use (34 atoms): 14 s on 4 vCPUs (Intel Xeon).", "r²SCAN+U single point, 37 runs: from 15 s (34 atoms, 3×3×3 k-mesh, spin-polarised) to 91 s (68 atoms, 32 k-points, spin-polarised, light settings) on 16 vCPUs (AMD EPYC), summing to 18 min.", "r²SCAN+U search for the lowest filling of the orbitals, 2 runs (34 atoms, spin-polarised, light settings): 59 s (8 k-points) and 1.8 min (9 k-points) on 4 vCPUs (AMD EPYC).", "r²SCAN+U relaxation, 5 runs (34 atoms, spin-polarised): from 62 s (100 k-points, 7 steps) to 4.5 min (120 k-points, 9 steps) on 16 vCPUs (AMD EPYC), summing to 15 min.", "r²SCAN+U single point with band energies, 2 runs (34 atoms, 6×6×6 k-mesh, spin-polarised): 3.3 min (bands at 120 k-points) and 5.5 min (bands at 260 k-points) on 16 vCPUs (AMD EPYC).", "Together these used 11 vCPU-hours."]}}